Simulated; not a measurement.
{"formula": "NiCu", "space_group": "P4/mmm", "property": "electric field gradients and quadrupole couplings", "method": {"name": "r²SCAN", "program": "our DFT code", "known_error": "In our tests on 74 crystals, none a known magnet or with a U, 83 quadrupole couplings lay typically 10% from the measured ones, but small ones can be far off, and in four salts with nearly degenerate d orbitals Fe's Mössbauer splittings were mostly 1.6 to 3 times too large."}, "notes": ["The gradients are for atoms at rest. Vzz is the tensor's principal value of largest size. A coupling is the size of eQVzz/h, for the isotope's tabulated quadrupole moment Q (Stone, IAEA, INDC(NDS)-0833, 2021).", "The gradient at Ni is less sure than the known error says. In our repeats of gradients over 0.3 × 10²¹ V/m² that passed our other checks, our DFT code's and VASP's sizes differed by over a quarter at 17 of 48 sites of Ni and 12 of 44 of Ir, against 4% of all others.", "The gradients are those of the magnetic state, whose order, uneven filling of the orbitals or slight distortion can give a site a gradient or an asymmetry that the structure's symmetry forbids. Where it makes a site's atoms differ, the largest is given. An NQR line leaves out the hyperfine field of that order, which would split it."], "caution": "Some of these results are doubtful; see the notes after them.", "values": {"sites": {"Ni": {"Vzz_1e21_V_per_m2": -1.82, "asymmetry": 0.0, "isotope": "61Ni", "quadrupole_coupling_size_MHz": 7.15, "highest_NQR_line_MHz": 3.57}, "Cu": {"Vzz_1e21_V_per_m2": -0.76, "asymmetry": 0.0, "Vzz_axis": "along c", "isotope": "63Cu", "quadrupole_coupling_size_MHz": 4.02, "highest_NQR_line_MHz": 2.01}}}, "structure": {"cell": {"a": 2.484, "c": 3.531}, "sites": [["Ni", "1a", 0, 0, 0], ["Cu", "1d", 0.5, 0.5, 0.5]], "relaxed_in": "r²SCAN", "starting_structure": "an ordered model of a disordered alloy, made by putting other elements into a structure from the Materials Project or the Crystallography Open Database and relaxing it with the learned potential PET-OMat"}, "ground_state": {"method": "r²SCAN", "program": "our DFT code", "energy_above_hull_meV_per_atom": 80, "magnetic_order": "ferromagnetic"}, "notes_on_the_results": {"notes": ["By Löwdin's projections, Cu's d orbitals hold 9.75 electrons, and dxy + dx²−y² − (dxz + dyz)/2 − dz² is +0.01, with z along the axis of Vzz. These counts move charge from anions to cations, so they compare only between sites with like neighbours, and to about 0.03 electron. A positive imbalance makes Vzz more positive, but uneven p orbitals, which aren't counted, often outweigh it.", "At Ni, a coarser mesh of k-points may change the gradient by up to a quarter, or by 0.04 × 10²¹ V/m² where it is small.", "The remaining notes are on the crystal's structure and ground state.", "Another structure of this formula, one from the Materials Project in space group R-3m, lies 41 meV per atom below the crystal.", "DFT often gives a metal weak moments that the real one lacks, so this one's may not be real."]}, "run_times": {"this_property": ["Our DFT code, r²SCAN single point with electric field gradients (2 atoms, 45,056 k-points, spin-polarised): 38 s on 16 vCPUs (AMD EPYC).", "Our DFT code, r²SCAN single point with electric field gradients (2 atoms, 16,928 k-points, spin-polarised): 73 s on 4 vCPUs (AMD EPYC).", "Our DFT code, r²SCAN single point (2 atoms, 9,408 k-points, spin-polarised): 47 s on 4 vCPUs (AMD EPYC).", "Together these used 18 vCPU-minutes."]}}